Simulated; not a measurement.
{"formula": "Ru2Si3", "space_group": "Pbcn", "property": "core-level shift in X-ray photoemission", "of": {"line": "Ru 3d", "reference": "ruthenium, in space group 194"}, "method": {"name": "r²SCAN without spin–orbit coupling, with a core electron taken out of one atom in a supercell of 80 atoms, and the valence electrons relaxed (ΔSCF). Our own script subtracts the reference crystal's result", "program": "VASP 6.6.1, with our DFT code and pydefect 0.10.1 for a charged supercell's images", "known_error": "In our tests on 31 lines of mostly covalent crystals with a gap and no oxygen or halogen, it missed the measured shifts by 0.3 eV on average, usually too high, and by about 0.9 in diamond, AlN and ZnS, while in ionic oxides most shifts were about 1 eV too high."}, "notes": ["The hole leaves the supercell charged. The screening part includes a correction of +0.11 eV for its periodic images, with the electrons' permittivity of 18.0 to 20.0 that our DFT code gives in r²SCAN.", "Counted from the valence band's top, as the known error's measurements of such crystals are too, a shift tells as much of that top as of the atom's charge. Counted from the Fermi level, as most spectra are, the line would lie higher by up to that top's real distance from the conduction band. The top is r²SCAN's, whose error differs between kinds of state, so a small shift between two crystals with unlike tops may be the functional's.", "The sites of Ru are numbered as the structure lists them, and a value without a site is the mean over its atoms.", "A positive shift is a higher binding energy than the reference's. The initial-state part is from the level's depth in the ground state, and the screening part is positive where the hole is screened less well than in the reference. Satellites, vibrations and surfaces are left out.", "The level's depth is from the crystal's own cell, and the screening part from two runs of the supercell with the same settings, with the hole and without. There the hole's atom is a species of its own, and the others may have softer PAW files.", "The reference was calculated at its measured structure.", "The remaining notes are on the crystal's structure and ground state.", "In an intermetallic compound, boride, carbide or silicide of a transition metal, the gap in r²SCAN can be too wide as well as too narrow."], "caution": "The crystal's structure or ground state is in some doubt; see the notes after the results.", "structure": {"cell": {"a": 11.084, "b": 8.946, "c": 5.536}, "sites": [["Ru", "4c", 0, 0.0399, 0.25], ["Ru", "4c", 0, 0.5761, 0.25], ["Ru", "8d", 0.2456, 0.1877, 0.2372], ["Si", "8d", 0.0739, 0.2062, 0.9428], ["Si", "8d", 0.1328, 0.3972, 0.3964], ["Si", "8d", 0.1792, 0.0631, 0.5869]], "relaxed_in": "r²SCAN", "starting_structure": "a calculated one from the Materials Project"}, "values": {"binding_energy_from_the_valence_band_top_eV": 279.93, "binding_energy_shift_eV": -0.07, "initial_state_part_eV": -0.61, "screening_part_eV": 0.55, "binding_energy_from_the_valence_band_top_by_site_eV": {"Ru1": 279.91, "Ru2": 279.73, "Ru3": 280.05}, "binding_energy_shift_by_site_eV": {"Ru1": -0.09, "Ru2": -0.27, "Ru3": 0.05}, "initial_state_part_by_site_eV": {"Ru1": -0.63, "Ru2": -0.86, "Ru3": -0.48}, "screening_part_by_site_eV": {"Ru1": 0.54, "Ru2": 0.6, "Ru3": 0.53}, "counted_from": "the valence band's top", "reference_counted_from": "the Fermi level"}, "ground_state": {"method": "r²SCAN", "program": "our DFT code", "energy_above_hull_meV_per_atom": 0, "magnetic_order": "none"}, "notes_on_the_results": {"notes": ["The remaining notes are on the crystal's structure and ground state.", "Learned potentials relaxed some other structures of this formula and put them higher, and DFT didn't calculate them, so one may still be lower."]}, "run_times": {"this_property": ["Our DFT code, r²SCAN DFPT permittivity and Born charges with their ground state (40 atoms, 60 k-points, 160-point k-mesh for the density and further k-points of its own for the field's response): 4.5 min on 16 vCPUs (AMD EPYC).", "pydefect, image-charge correction: 1 s on 4 vCPUs (AMD EPYC).", "Its runs, timed or not, include those on its reference."]}}